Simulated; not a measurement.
{"formula": "CoNiZn2", "space_group": "P4/mmm", "property": "optical response and colour of a metal", "method": {"name": "r²SCAN", "program": "dft", "known_error": "In our tests on 21 metals, its reflectance near 633 nm missed the measured one by 4 percentage points in the median, but by 19 to 28 in copper, TiN and AuAl₂, and in an earlier test by 38 in VN."}, "notes": ["The spectrum is that of independent particles, without local fields or spin–orbit coupling. The free electrons' damping isn't calculated, but taken as 0.1 eV. The transitions between bands are smeared by 0.1 eV, and their lifetimes, which would smooth peaks and dips, are left out.", "A reflectance is a flat surface's at normal incidence, and the colour is that of its mirror reflection in daylight. They and ε are means over polarisations. The film is free-standing and has that mean ε, and the sunlight is AM1.5G. The sphere is far smaller than the wavelength, and a value for a range is a mean over photon energy. The dip is the lowest clear local minimum from 390 to 750 nm, and its place is only rough.", "These are the figures of the magnetic order that is given, and can change much with that order. The plasma energy and colour can be far off if the moments are false.", "The lowest plasmon is taken as the first energy at which ε₁ rises through zero with an ε₂ under 2, or under 5 if that zero is sharp. The strongest peak of energy loss can lie far higher. Over 8 eV ε₁ often grazes zero, so the plasmon can be many eV wide, and another zero could have counted. Its energy hasn't been tested against measurement.", "The remaining notes are on the crystal's structure and ground state.", "r²SCAN puts the magnetic metals Cr, Fe and Co too low in energy beside many of their compounds, so one that has been made can seem unstable, most of all where that element is among its competing phases.", "r²SCAN can give a metal moments that are too large, or that the real one lacks, and can choose the wrong order."], "caution": "The crystal's structure or ground state is in some doubt; see the notes after the results.", "structure": {"cell": {"a": 2.686, "c": 6.583}, "sites": [["Co", "1a", 0, 0, 0], ["Ni", "1b", 0, 0, 0.5], ["Zn", "2h", 0.5, 0.5, 0.2581]], "relaxed_in": "r²SCAN", "starting_structure": "a calculated one from the Alexandria database"}, "values": {"unscreened_plasma_energy_of_free_electrons_eV": 5.72, "least_unscreened_plasma_energy_over_polarisations_eV": 5.27, "polarisation_of_plasmon_and_onset": "along c", "lowest_plasmon_eV": 14.92, "interband_onset_eV": null, "reflectance_percent": {"450 nm": 45, "550 nm": 54, "633 nm": 57, "650 nm": 56}, "permittivity_at_633_nm": {"ε1": -4.3, "ε2": 19}, "dip_in_reflectance": {"wavelength_nm": 470, "reflectance_percent": 43}, "interband_ε2": {"0.5 eV": 32, "0.75 eV": 28, "1 eV": 25, "1.25 eV": 21, "1.5 eV": 19, "2 eV": 18, "3 eV": 11, "5 eV": 8.4}, "plasmonic_quality_−ε1/ε2_at_633_nm": 0.23, "colour_CIELAB": {"L*": 78, "a*": 2, "b*": 9, "C*": 9}, "sunlight_absorbed_by_an_opaque_piece_percent": 40, "daylight_through_a_10_nm_film_percent": 31, "width_of_hyperbolic_range_eV": 0.0, "absorption_of_a_small_sphere_in_water_um2_per_um3": {"400 to 700 nm": 20, "700 to 1350 nm": 6.3}, "mean_interband_ε2_from_800_to_2500_nm": 24}, "ground_state": {"method": "r²SCAN", "program": "dft", "energy_above_hull_meV_per_atom": 45, "magnetic_order": "ferromagnetic"}, "notes_on_the_results": {"notes": ["The free electrons' plasma energy is 5.72 eV (5.3 across c and 6.5 along c). The plasmon is given for light polarised along c, where the crystal conducts best. That polarisation's ε₁ first rises through zero at 3.74 eV, but with an ε₂ of 8.2 that is too damped to count as a plasmon. The lowest zero that is sharp, or has little loss, is the plasmon at 14.92 eV.", "Up to 8 eV, the mean ε₂ of the transitions between bands has a local peak of 12 at 4.0 eV. For light polarised along c, the ε₂ of the transitions between bands is already over 1 at 0.3 eV, the lowest energy that is looked at, so no onset is given. A clear window, in which it stays under 1 just above the plasmon, is looked for only where the plasmon lies under 5 eV.", "At 633 nm, depending on the polarisation, it reflects 54% across c and 62% along c, a contrast of 8 points.", "The absorption of a small sphere of it in water has no strong, clear peak between 0.5 and 5 eV, but rises to 61 μm² per μm³ by 5 eV. The sphere's plasmon needs ε₁ near −3.5 and a small ε₂.", "From 2.49 eV to 3.74 eV, ε₁ is negative for one polarisation and positive for another, and that is the widest of several such stretches. But to count as hyperbolic it has to be larger in size than ε₂ in both, and no such range is 0.05 eV wide. Within that stretch it comes nearest at 2.72 eV, where ε is 3.7 + 10i across c and −6.7 + 12i along c.", "The remaining notes are on the crystal's structure and ground state.", "The crystal's relaxation moved far from the starting structure."]}, "run_times": {"this_property": ["r²SCAN single point with independent-particle optics (4 atoms, 4,704 k-points, 1,176-point k-mesh for the optics, 59 bands, k·p interpolation between the k-points, spin-polarised): 2.4 min on 4 vCPUs (Intel Xeon)."]}}